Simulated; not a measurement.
{"formula": "AgCuF6", "space_group": "R-3", "property": "magnetic ground state among collinear orders", "method": {"name": "r²SCAN", "program": "dft", "known_error": "On insulators without a U in our tests, it told rightly whether a magnet has a net moment or is an antiferromagnet in 124 of 135, missed measured ordered moments by 0.4 μB on average, and gave an order to 9 of 22 that really have none. Its competing phases and elements may have used any of our builds. Put on one zero, their energies agreed within 0.13 meV per atom in nine of ten, but about one magnetic run in fifty ended in another state."}, "notes": ["The moments are spins alone, and a site's is that within a sphere whose radius is about 0.4 of its atom's shortest bond."], "caution": "Some of these results are doubtful; see the notes after them.", "values": {"magnetic_order": "ferrimagnetic", "kind_of_order_is_decided_in_this_method": true, "net_moment_μB_per_formula_unit": 0.0, "site_moments_μB": {"Ag": 0.83, "Cu": -1.06, "F": 0.03}, "list_of_orders": [{"order": "the ground state's order (spins opposed in all of the Ag–Cu pairs at 3.69 Å, none of the Ag–Ag pairs at 5.02 Å and none of the Cu–Cu pairs at 5.02 Å)", "energy_meV_per_magnetic_atom": 0}, {"order": "spins opposed in 2/3 of the Ag–Cu pairs at 3.69 Å, 2/3 of the Ag–Ag pairs at 5.02 Å and 2/3 of the Cu–Cu pairs at 5.02 Å", "energy_meV_per_magnetic_atom": 82}, {"order": "spins opposed in half of the Ag–Cu pairs at 3.69 Å, none of the Ag–Ag pairs at 5.02 Å and none of the Cu–Cu pairs at 5.02 Å", "energy_meV_per_magnetic_atom": 113}]}, "structure": {"cell": {"a": 5.025, "c": 13.686}, "sites": [["Ag", "3a", 0, 0, 0], ["Cu", "3b", 0, 0, 0.5], ["F", "18f", 0.018, 0.3738, 0.246]], "relaxed_in": "r²SCAN", "starting_structure": "a calculated one from the Open Quantum Materials Database"}, "ground_state": {"method": "r²SCAN", "program": "dft", "energy_above_hull_meV_per_atom": 1}, "notes_on_the_results": {"notes": ["By their coarse meshes of k-points, the list's energies can be several meV off.", "The crystal's relaxation began in space group P-1 with 8 atoms in the primitive cell, and ended within 0.03 Å of the higher symmetry of space group R-3.", "Spins are opposed in all of the Ag–Cu pairs at 3.69 Å and in none of the Ag–Ag pairs at 5.02 Å.", "This is the lowest state found from nine collinear starts. The list's distances and energies, per Ag or Cu atom, are from rougher runs with fewer k-points, on the structure relaxed from parallel spins. Some spins of a parallel start turned over by themselves, so there is no relaxed parallel state to compare with. The list leaves out further states, from +113 up.", "Without a U, the gap in r²SCAN of a compound with moments on an open d shell can be several times too narrow."]}}